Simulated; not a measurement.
{"formula": "BaNi2P4", "space_group": "I4/mmm", "property": "core-level binding energy in X-ray photoemission", "of": {"line": "P 2p3/2"}, "method": {"name": "HSE06 without the valence electrons' spin–orbit coupling, with a core electron lifted to the Fermi level on one atom in a supercell of 28 atoms, and the valence electrons relaxed (ΔSCF)", "program": "dft", "known_error": "In our tests without moments, this calculation in HSE06 missed 25 measured lines of B to Ti by 0.45 eV on average, mostly on the low side."}, "notes": ["The energies are the calculation's own, with no measured line to set their scale. In the supercell, the DFT code's search for a lower state of the electrons was off. Satellites, vibrations and surfaces are left out."], "values": {"binding_energy_from_the_fermi_level_eV": 129.09, "counted_from": "the Fermi level"}, "structure": {"cell": {"a": 6.538, "c": 5.744}, "sites": [["Ba", "2a", 0, 0, 0], ["Ni", "4d", 0, 0.5, 0.25], ["P", "8j", 0.257, 0.5, 0]], "relaxed_in": "r²SCAN", "starting_structure": "a calculated one from the Materials Project"}, "ground_state": {"method": "r²SCAN", "program": "dft", "energy_above_hull_meV_per_atom": 0, "magnetic_order": "none"}, "notes_on_the_results": {"notes": ["The same calculation in plain r²SCAN gives 131.00 eV. Part of that difference is the core's own, and alike in all of the element's crystals."]}, "run_times": {"this_property": ["HSE06 single point (7 atoms, 300 k-points): 12 min on 16 vCPUs (AMD EPYC).", "HSE06 ΔSCF core-level binding energy from a ground state and a spin-polarised core-hole run (28 atoms, 75 k-points): 21 min on 32 vCPUs (AMD EPYC).", "r²SCAN single point (7 atoms, 300 k-points): 9 s on 4 vCPUs (Intel Xeon).", "r²SCAN ΔSCF core-level binding energy from a ground state and a spin-polarised core-hole run (28 atoms, 75 k-points): 54 s on 16 vCPUs (AMD EPYC).", "Together these used 15 vCPU-hours."]}}